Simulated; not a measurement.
{"formula": "K2CoV2O7", "space_group": "P-42_1m", "property": "lattice thermal conductivity", "of": {"temperature_K": 300}, "method": {"name": "the phonons' Boltzmann equation with three-phonon, four-phonon and isotope scattering but none by spins, and wave-like tunnelling between branches, on forces from r²SCAN+U", "program": "The DFT code, and phono3py 4.13, with our own scripts for the force constants, the four-phonon rates and the isotopes' scattering", "known_error": "In our test of r²SCAN near 300 K on 7 crystals with such strongly damped phonons, it was typically a factor of 1.4 from the measured value, and mostly too low. None of those was a metal or a magnet, or held hydrogen. Our first tests had four-phonon rates from the quartic constants alone. With this record's method, on r²SCAN's or r²SCAN+rVV10's forces from the DFT code, 68 crystals' conductivities near 300 K lay a median of 12% above their measured values, and missed them by a factor of 1.3 on average. Most of those have no molecular ion."}, "notes": ["The crystal is taken as perfectly ordered, and any mixing of its elements on one kind of site, as in a solid solution, would usually lower the conductivity, and greatly if their masses differ widely.", "The conductivity is a mean over directions, for the perfect lattice as it is at 0 K, whether or not that survives to this temperature.", "The force constants were fitted to the forces in 58 randomly displaced supercells, with Born charges found by perturbation theory with PBEsol+U, on the crystal as relaxed in that, with a U of 3.32 eV on Co and 2.4 eV on V.", "The forces are those of the ferromagnetic state that was calculated, at 0 K. Heat that the spins carry is left out, and so is their scattering of phonons. That scattering would lower the lattice's part, above all where the spins are disordered. In our test at 300 K, MnF₂, MnO and MnTe, and NiO and Fe₂O₃ with a U, came out at 0.7 to 1.4 times their measured conductivities, but Cr₂O₃ at 3.4 times.", "The strongest bonds set the cubic forces' share, which says little of a loosely held atom.", "The carriers' medians are weighted by the heat that each mode carries, and that of the free path needn't be the product of the other two. These medians follow whichever modes still carry the heat, so more scattering can raise them.", "The carriers' speed along a direction is only its part that way, and the figures that name no direction are of the mean.", "Branches are counted from the lowest at each wavevector.", "The phonons' mesh has 225 wavevectors, and a listed mode's share of the heat is that of all its equivalent wavevectors together. The modes nearest Γ also stand for the longer waves that the mesh misses, so their shares, and those of the lowest frequencies, depend on the mesh.", "Tunnelling between branches is in the conductivity, and is left out of the shares of the heat and of the medians.", "An element's sites are numbered in the order in which the structure lists them.", "The heat capacity and the diffusivity too are the vibrations' alone.", "Wavevectors q are in the reciprocal axes of the conventional cell.", "The remaining notes are on the crystal's structure and ground state.", "In our tests on oxides, the gap in r²SCAN with a U missed measured ones by 0.5 eV on average, and was about as often too wide as too narrow.", "r²SCAN+U can choose the wrong magnetic order, or give one to a crystal that really has none."], "caution": "Some of these results are doubtful; see the notes after them.", "structure": {"cell": {"a": 8.454, "c": 5.577}, "sites": [["K", "4e", 0.1606, 0.6606, 0.4907], ["Co", "2a", 0, 0, 0], ["V", "4e", 0.3576, 0.8576, 0.0513], ["O", "2c", 0, 0.5, 0.8432], ["O", "4e", 0.3545, 0.8545, 0.756], ["O", "8f", 0.089, 0.1796, 0.8276]], "relaxed_in": "r²SCAN+U (U = 2.3 eV on Co and 1 eV on V)", "starting_structure": "a calculated one from the Materials Project"}, "values": {"conductivity_W_per_m_K": 1.2, "conductivity_by_axis_W_per_m_K": {"a": 1.5, "b": 1.5, "c": 0.69}, "isotopically_pure_conductivity_W_per_m_K": 1.2, "conductivity_in_100_nm_grains_W_per_m_K": 1.0, "conductivity_by_axis_within_one_100_nm_grain_W_per_m_K": {"a": 1.2, "b": 1.2, "c": 0.62}, "frequency_below_which_heat_is_carried_in_100_nm_grains_cm-1": {"50%": 52, "90%": 317}, "percent_of_heat_by_the_lowest_three_branches_in_100_nm_grains": 52, "lattice_thermal_diffusivity_mm2_per_s": 0.63, "isochoric_heat_capacity_MJ_per_m3_K": 1.91, "heat_carriers": {"median_free_path_nm": null, "median_speed_km_per_s": 2.2, "median_lifetime_ps": null, "percent_of_heat_capacity_that_carries_half_the_heat": null}, "heat_carriers_along_the_best_direction": {"median_speed_km_per_s": 1.7, "median_lifetime_ps": null, "percent_of_heat_capacity_that_carries_half_the_heat": null}, "heat_carriers_along_the_worst_direction": {"median_speed_km_per_s": 1.5, "median_lifetime_ps": null, "percent_of_heat_capacity_that_carries_half_the_heat": null}, "frequency_below_which_heat_is_carried_cm-1": {"50%": 44, "90%": 265}, "percent_of_heat_by_frequency_cm-1": {"0 to 100": 75, "100 to 200": 9, "200 to 300": 8, "300 to 400": 1, "400 to 500": 2, "500 to 600": 0, "600 to 700": 0, "700 to 800": 0, "over 800": 5}, "percent_of_heat_by_branch": {"1": 14, "2": 32, "3": 14, "4": 6, "5": 1, "6": 1, "7 to 72": 31}, "modes_that_carry_the_most_heat": [{"branch": 2, "at": "q = (1/5, 0, 0)", "equivalent_wavevectors": 4, "frequency_cm-1": 22, "speed_km_per_s": 2.8, "lifetime_ps": null, "percent_of_heat": null}, {"branch": 3, "at": "q = (1/5, 0, 0)", "equivalent_wavevectors": 4, "frequency_cm-1": 39, "speed_km_per_s": 4.3, "lifetime_ps": null, "percent_of_heat": null}, {"branch": 1, "at": "q = (1/5, 0, 1/9)", "equivalent_wavevectors": 8, "frequency_cm-1": 24, "speed_km_per_s": 2.2, "lifetime_ps": null, "percent_of_heat": null}, {"branch": 4, "at": "q = (1/5, 1/5, 0)", "equivalent_wavevectors": 4, "frequency_cm-1": 55, "speed_km_per_s": 3.9, "lifetime_ps": null, "percent_of_heat": null}, {"branch": 2, "at": "q = (1/5, 1/5, 0)", "equivalent_wavevectors": 4, "frequency_cm-1": 29, "speed_km_per_s": 2.4, "lifetime_ps": null, "percent_of_heat": null}, {"branch": 2, "at": "q = (1/5, 0, 1/9)", "equivalent_wavevectors": 8, "frequency_cm-1": 27, "speed_km_per_s": 2.6, "lifetime_ps": null, "percent_of_heat": null}, {"branch": 3, "at": "q = (0, 0, 1/9)", "equivalent_wavevectors": 2, "frequency_cm-1": 27, "speed_km_per_s": 3.9, "lifetime_ps": null, "percent_of_heat": null}, {"branch": 3, "at": "q = (1/5, 0, 1/9)", "equivalent_wavevectors": 8, "frequency_cm-1": 45, "speed_km_per_s": 3.5, "lifetime_ps": null, "percent_of_heat": null}], "heat_capacity_weighted_anharmonic_linewidth_percent_of_frequency": 4.6, "cubic_forces_at_classical_thermal_displacements_percent_of_harmonic": 16, "four_phonon_percent_of_heat_carrying_phonons_scattering": 15, "tunnelling_percent_of_conductivity": 30}, "ground_state": {"method": "r²SCAN+U", "program": "dft", "energy_above_hull_meV_per_atom": 0, "magnetic_order": "ferromagnetic", "kind_of_order_is_decided_in_this_method": false}, "notes_on_the_results": {"notes": ["The isotopes' scattering is by Tamura's formula, with each atom's density of modes from our own sum over 13,888 wavevectors, in place of phono3py's widths.", "The four-phonon rates are our own sum of the golden rule. Beside the quartic constants, their amplitude has the cubic ones in second order, which cancel much of the quartic term where stiff bonds swing.", "Resonances, which the three-phonon rates already count, are subtracted from the four-phonon ones, and a rate that then falls below zero is set to zero.", "In a piezoelectric crystal single modes' lifetimes are sensitive to the dynamical quadrupoles, which are left out. So the listed modes have no lifetimes or shares of the heat, and only the speed is given for the carriers.", "The conductivity would be 14% higher without four-phonon scattering, and unchanged in the relaxation-time approximation.", "Our own correction for the longest sound waves, which phono3py's mesh samples poorly, gives 13% of the conductivity.", "The grains' walls are taken to scatter every phonon. The conductivity in grains includes 0.37 W/(m K) of tunnelling, which was calculated again with the walls' scattering added to the modes' widths. The values by axis within one grain include tunnelling.", "Tunnelling isn't calculated again for the mean values without four-phonon scattering and with one isotope of each element, but is held at 0.37 W/(m K).", "By the fitted force constants, the lowest optical mode at Γ is 59 cm⁻¹, with 52% of its kinetic energy on O (34% on O3 and 11% on O1), 17% on K, 17% on V and 14% on Co; and the lowest mode of the waves that double the cell, at X, is 41 cm⁻¹, with 40% of its kinetic energy on O (25% on O3), 24% on V, 21% on K and 15% on Co. A mode can be low because its atoms are heavy, so these shares needn't show which atom is held most loosely.", "At 300 K its phonons are strongly damped. Heat then also shifts their frequencies, which is left out, and can change the value by a third or more.", "A separate calculation of its harmonic spectrum, by frozen waves, found no imaginary mode at its own wavevectors.", "The remaining notes are on the crystal's structure and ground state.", "The magnetic order is undecided, since the lowest states are too close to rank with confidence."]}, "run_times": {"this_property": ["Drawing of randomly displaced supercells: 2 s on 4 vCPUs (AMD EPYC).", "r²SCAN+U single point, 62 runs (spin-polarised): from 23 s (72 atoms, 3 k-points) to 95 s (120 atoms, 4 k-points) on 16 vCPUs (AMD EPYC), summing to 49 min.", "PBEsol+U single point, 4 runs (24 atoms, spin-polarised): from 12 s (16 k-points, light settings) to 19 s (24 k-points) on 4 vCPUs (AMD EPYC), summing to 64 s.", "PBEsol+U single point (24 atoms, 175 k-points, spin-polarised): 23 s on 16 vCPUs (AMD EPYC).", "PBEsol+U search for the lowest filling of the orbitals, 2 runs (24 atoms, 8 k-points, spin-polarised, light settings): 14 to 59 s each on 4 vCPUs (AMD EPYC).", "PBEsol+U relaxation (24 atoms, 24 k-points, spin-polarised, 6 steps): 18 s on 16 vCPUs (AMD EPYC).", "PBEsol+U single point with band energies, 2 runs (24 atoms, 175 k-points, spin-polarised): 29 s (bands at 26 k-points) and 43 s (bands at 58 k-points) on 16 vCPUs (AMD EPYC).", "PBEsol+U DFPT permittivity and Born charges with their ground state (24 atoms, 54 k-points, further k-points of its own for the field's response, spin-polarised): 72 s on 16 vCPUs (AMD EPYC).", "phono3py and our own script, phonon Boltzmann transport with three-phonon scattering and randomly sampled four-phonon processes, after a fit of force constants to given forces (24 atoms, 225 three-phonon q-points): 8.5 min on 16 vCPUs (AMD EPYC).", "Together these used 16 vCPU-hours."]}}